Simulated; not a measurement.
{"formula": "AsTeCl", "space_group": "P3m1", "property": "refractive index and optical absorption", "method": {"name": "r²SCAN+rVV10 by independent particles, moved to HSE06's gap, without excitons, local fields, phonons or spin–orbit coupling", "program": "dft", "known_error": "In our tests on 54 crystals with direct gaps over 1.2 eV, it missed the refractive index measured below the gap by 3% on average, while Abbe numbers were about a quarter too high, and absorption near the edge was often only half the measured."}, "notes": ["Local fields would lower the index and the absorption most for light polarised perpendicular to its layers. In our tests on four layered semiconductors, that index less the one within the layers was 0.2 to 0.6 too high, so a large birefringence may be half the real one, and a small one many times too small or of the wrong sign. If p, d or f levels of Te form a band edge, spin–orbit coupling mixes them, which can brighten a weak or forbidden transition, though not one that parity forbids, and can shrink the spread between polarisations.", "The onsets share the error of HSE06's gap. In our tests on 150 semiconductors to which it gave 1 to 4 eV, HSE06 missed the measured gap by 0.3 eV on average, and was up to about 1 eV too narrow in ionic ones.", "The remaining notes are on the crystal's structure and ground state.", "The gap in r²SCAN+rVV10 is typically 20 to 30% too narrow, by our tests.", "With spin–orbit coupling a gap in r²SCAN+rVV10 is usually too narrow, so it needn't be nearer the real one than the gap without."], "caution": "Some of these results are doubtful; see the notes after them.", "structure": {"cell": {"a": 3.892, "c": 6.114}, "sites": [["As", "1a", 0, 0, 0], ["Te", "1b", "1/3", "2/3", 0.2601], ["Cl", "1c", "2/3", "1/3", 0.7294]], "relaxed_in": "r²SCAN+rVV10", "starting_structure": "a calculated one from the Alexandria database"}, "values": {"refractive_index_at_long_wavelengths": 3.41, "electronic_permittivity": 11.6, "refractive_index_at_589_nm": 4.39, "refractive_index_at_589_nm_by_polarisation": {"across c": 4.67, "along c": 3.76}, "birefringence_at_long_wavelengths": 0.436, "birefringence_at_589_nm": 0.912, "abbe_number": null, "onset_of_direct_absorption_at_1_per_μm_eV": 1.87, "onset_above_band_gap_eV": 0.22, "onset_of_direct_absorption_at_10_per_μm_eV": 2.21, "direct_absorption_at_589_nm_per_μm": 3.3, "efficiency_of_an_ideal_solar_cell_0.5_μm_thick_by_direct_absorption_percent": 23.4}, "ground_state": {"method": "r²SCAN+rVV10", "program": "dft", "energy_above_hull_meV_per_atom": 0, "magnetic_order": "none"}, "notes_on_the_results": {"notes": ["Every transition is moved up by 0.37 eV, which makes the least direct gap 1.68 eV, as in HSE06. The band gap in HSE06 is 1.66 eV, and without phonons nothing is absorbed between the two.", "The transition across r²SCAN+rVV10's least direct gap, at A, is weak: its Kane energy 2|p|²/m is 0.81 eV, as a mean over polarisations (0.00 across c and 2.4 along c). The first transition at that point whose mean Kane energy is 1 eV or more lies 0.67 eV higher.", "Some polarisation reaches 1 per μm at 1.74 eV, and at 1.92 eV all of them do, a spread of 0.18 eV. By axis, it is first reached at 1.92 eV across c and 1.74 eV along c.", "Up to 9 eV, the mean ε₂, smoothed by 0.1 eV, has peaks of 24 at 3.8 eV and 2.4 at 8.6 eV.", "Light of 589 nm lies above the direct gap, so the index there is the real part of a complex one, which we haven't tested and which can change fast with the wavelength. The mean index rises by 0.5462 from 656 to 486 nm, for an Abbe number of 6.2, which doesn't count, since the crystal absorbs at or near those wavelengths.", "Sunlight (AM1.5G) offers 23.8 mA/cm² above the band gap of 1.66 eV, of which a film 500 nm thick on a mirror, with no reflection at its front, absorbs 18.8. With only the radiative loss of a perfect absorber with that gap, a film's efficiency would be 23.4%.", "Spin–orbit coupling, which is left out, narrows the least direct gap by 0.13 eV, and may move the onsets by as much."]}, "run_times": {"this_property": ["HSE06 single point with band energies (3 atoms, 240 k-points, bands at 4 k-points): 26 s on 16 vCPUs (AMD EPYC).", "r²SCAN+rVV10 single point with independent-particle optics (3 atoms, 243 k-points, 35 bands, k·p interpolation between the k-points): 18 s on 4 vCPUs (AMD EPYC).", "r²SCAN+rVV10 single point with independent-particle optics (3 atoms, 243 k-points, 1 k-point for the optics, 6 empty bands): 9 s on 4 vCPUs (AMD EPYC).", "Together these used 8.7 vCPU-minutes."]}}